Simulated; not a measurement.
{"series": "ZnO with 4 X on cation sites, in a cell of 48 formula units, as a film at -1% strain", "what_changes": "the element X", "about": "These values are gathered from the members' own records, and the series may have further members that aren't given here. A pair of members is compared in the methods that have both. The methods disagree on it if two put it in opposite orders, each by more than any stated margin, and it's otherwise too close to tell if one is within that margin. Signs are counted likewise. A percentage is null where the mean size is within the margin. Agreement between methods doesn't show that they're right.", "quantities": [{"quantity": "the wurtzite phase's gap, in eV", "methods_and_checks": ["DFT, from structures that the learned potential PET-MAD proposed. Each semilocal functional has its own relaxations, and any other method is a single point on those of r²SCAN+rVV10. A film is a bulk cell, strained from its own composition's stress-free wurtzite phase. The gap counts a defect's level. The nearest checks against measurements follow. The HSE06 gap, against AlScN, AlBN, AlYN and ZnMgO films: 12% off on 13 values (mark 10%); the changes are 39% off; 7 of 8 go the right way. This missed our marks."], "members": [{"member": "Be", "r²SCAN+rVV10": 1.46, "r²SCAN": 1.5, "PBEsol": 0.95, "LDA": 1.06, "HSE06": 2.8}, {"member": "Ca", "r²SCAN+rVV10": 1.44, "r²SCAN": 1.49, "PBEsol": 0.96, "LDA": 1.05, "HSE06": 2.77}, {"member": "Cd", "r²SCAN+rVV10": 1.02, "r²SCAN": 1.07, "PBEsol": 0.55, "LDA": 0.62, "HSE06": 2.34}], "agreement": {"margin": 0.03, "all methods": {"on_each_member's_sign": {"agree": 3, "disagree": 0}, "on_each_pair's_order": {"agree": 2, "disagree": 0, "too_close_to_tell": 1}}, "r²SCAN against r²SCAN+rVV10": {"on_each_member's_sign": {"agree": 3, "disagree": 0}, "on_each_pair's_order": {"agree": 2, "disagree": 0, "too_close_to_tell": 1}, "mean_difference": 0.0467, "mean_absolute_difference_as_percent_of_the_mean_size": 3.6, "mean_absolute_difference_in_changes_between_members_as_percent_of_their_mean_size": 2.3}, "PBEsol against r²SCAN+rVV10": {"on_each_member's_sign": {"agree": 3, "disagree": 0}, "on_each_pair's_order": {"agree": 2, "disagree": 0, "too_close_to_tell": 1}, "mean_difference": -0.487, "mean_absolute_difference_as_percent_of_the_mean_size": 37.2, "mean_absolute_difference_in_changes_between_members_as_percent_of_their_mean_size": 9.1}, "LDA against r²SCAN+rVV10": {"on_each_member's_sign": {"agree": 3, "disagree": 0}, "on_each_pair's_order": {"agree": 2, "disagree": 0, "too_close_to_tell": 1}, "mean_difference": -0.397, "mean_absolute_difference_as_percent_of_the_mean_size": 30.4, "mean_absolute_difference_in_changes_between_members_as_percent_of_their_mean_size": 2.3}, "HSE06 against r²SCAN+rVV10": {"on_each_member's_sign": {"agree": 3, "disagree": 0}, "on_each_pair's_order": {"agree": 2, "disagree": 0, "too_close_to_tell": 1}, "mean_difference": 1.33, "mean_absolute_difference_as_percent_of_the_mean_size": 101.8, "mean_absolute_difference_in_changes_between_members_as_percent_of_their_mean_size": 4.5}}}, {"quantity": "the barrier to uniform reversal by the layered hexagonal structure, in meV per formula unit", "methods_and_checks": ["DFT, from structures that the learned potential PET-MAD proposed. Each semilocal functional has its own relaxations, and any other method is a single point on those of r²SCAN+rVV10. A film is a bulk cell, strained from its own composition's stress-free wurtzite phase. A barrier is its top over the starting state, so it leaves out the larger climb from any lower structure on the way. Barriers have no measured values. The nearest checks against measurements follow, for r²SCAN+rVV10. The steepest slope of a uniform reversal's energy against its polarisation, in stress-free cells, against alloy films' coercive fields: 4.0 times as large on 9 values (mark 50%). This missed our marks. In clamped AlScN it's 6 times. Films switch by nuclei and moving walls. That slope's relative changes, against those of coercive fields: the changes are 39% off; 12 of 14 go the right way. This met our marks."], "members": [{"member": "Be", "r²SCAN+rVV10": 292.8, "r²SCAN": 281.7, "PBEsol": 278.8, "LDA": 307.4, "HSE06": 303.7}, {"member": "Ca", "r²SCAN+rVV10": 272.2, "r²SCAN": 265.8, "PBEsol": 261.5, "LDA": 285.7, "HSE06": 299.2}, {"member": "Cd", "r²SCAN+rVV10": 288.1, "r²SCAN": 294.6, "PBEsol": 287.3, "LDA": 313.1, "HSE06": 354.7}], "agreement": {"margin": 2.0, "all methods": {"on_each_member's_sign": {"agree": 3, "disagree": 0}, "on_each_pair's_order": {"agree": 2, "disagree": 1}}, "r²SCAN against r²SCAN+rVV10": {"on_each_member's_sign": {"agree": 3, "disagree": 0}, "on_each_pair's_order": {"agree": 2, "disagree": 1}, "mean_difference": -3.67, "mean_absolute_difference_as_percent_of_the_mean_size": 2.8, "mean_absolute_difference_in_changes_between_members_as_percent_of_their_mean_size": 85.4}, "PBEsol against r²SCAN+rVV10": {"on_each_member's_sign": {"agree": 3, "disagree": 0}, "on_each_pair's_order": {"agree": 2, "disagree": 1}, "mean_difference": -8.5, "mean_absolute_difference_as_percent_of_the_mean_size": 3.0, "mean_absolute_difference_in_changes_between_members_as_percent_of_their_mean_size": 64.1}, "LDA against r²SCAN+rVV10": {"on_each_member's_sign": {"agree": 3, "disagree": 0}, "on_each_pair's_order": {"agree": 2, "disagree": 1}, "mean_difference": 17.7, "mean_absolute_difference_as_percent_of_the_mean_size": 6.2, "mean_absolute_difference_in_changes_between_members_as_percent_of_their_mean_size": 55.8}, "HSE06 against r²SCAN+rVV10": {"on_each_member's_sign": {"agree": 3, "disagree": 0}, "on_each_pair's_order": {"agree": 2, "disagree": 1}, "mean_difference": 34.8, "mean_absolute_difference_as_percent_of_the_mean_size": 12.2, "mean_absolute_difference_in_changes_between_members_as_percent_of_their_mean_size": 270.4}}}, {"quantity": "the barrier on the lowest free path found, in meV per formula unit", "methods_and_checks": ["DFT, from structures that the learned potential PET-MAD proposed. Each semilocal functional has its own relaxations, and any other method is a single point on those of r²SCAN+rVV10. A film is a bulk cell, strained from its own composition's stress-free wurtzite phase. A barrier is its top over the starting state, so it leaves out the larger climb from any lower structure on the way. On a free path the rows of atoms needn't reverse in step, so its barrier depends on the cell's size. The main method is r²SCAN+rVV10. The other methods have only the saddle that is highest in the main one. Barriers have no measured values. The nearest checks against measurements follow, for r²SCAN+rVV10. The steepest slope of a uniform reversal's energy against its polarisation, in stress-free cells, against alloy films' coercive fields: 4.0 times as large on 9 values (mark 50%). This missed our marks. In clamped AlScN it's 6 times. Films switch by nuclei and moving walls. That slope's relative changes, against those of coercive fields: the changes are 39% off; 12 of 14 go the right way. This met our marks."], "members": [{"member": "Be", "r²SCAN+rVV10": 67.7, "r²SCAN": 61.3, "PBEsol": 59.7, "LDA": 68.0, "HSE06": 55.2}, {"member": "Ca", "r²SCAN+rVV10": 62.3, "r²SCAN": 56.1, "PBEsol": 53.9, "LDA": 61.8, "HSE06": 50.7}, {"member": "Cd", "r²SCAN+rVV10": 68.5, "r²SCAN": 61.6, "PBEsol": 59.0, "LDA": 67.4, "HSE06": 55.2}], "agreement": {"margin": 2.0, "all methods": {"on_each_member's_sign": {"agree": 3, "disagree": 0}, "on_each_pair's_order": {"agree": 2, "disagree": 0, "too_close_to_tell": 1}}, "r²SCAN against r²SCAN+rVV10": {"on_each_member's_sign": {"agree": 3, "disagree": 0}, "on_each_pair's_order": {"agree": 2, "disagree": 0, "too_close_to_tell": 1}, "mean_difference": -6.5, "mean_absolute_difference_as_percent_of_the_mean_size": 9.8, "mean_absolute_difference_in_changes_between_members_as_percent_of_their_mean_size": 11.3}, "PBEsol against r²SCAN+rVV10": {"on_each_member's_sign": {"agree": 3, "disagree": 0}, "on_each_pair's_order": {"agree": 2, "disagree": 0, "too_close_to_tell": 1}, "mean_difference": -8.63, "mean_absolute_difference_as_percent_of_the_mean_size": 13.0, "mean_absolute_difference_in_changes_between_members_as_percent_of_their_mean_size": 24.2}, "LDA against r²SCAN+rVV10": {"on_each_member's_sign": {"agree": 3, "disagree": 0}, "on_each_pair's_order": {"agree": 2, "disagree": 0, "too_close_to_tell": 1}, "mean_difference": -0.433, "mean_absolute_difference_as_percent_of_the_mean_size": 1.0, "mean_absolute_difference_in_changes_between_members_as_percent_of_their_mean_size": 22.6}, "HSE06 against r²SCAN+rVV10": {"on_each_member's_sign": {"agree": 3, "disagree": 0}, "on_each_pair's_order": {"agree": 2, "disagree": 0, "too_close_to_tell": 1}, "mean_difference": -12.5, "mean_absolute_difference_as_percent_of_the_mean_size": 18.8, "mean_absolute_difference_in_changes_between_members_as_percent_of_their_mean_size": 27.4}}}, {"quantity": "the polarisation that reverses by the layered hexagonal structure, in μC/cm²", "methods_and_checks": ["DFT, from structures that the learned potential PET-MAD proposed. Each semilocal functional has its own relaxations, and any other method is a single point on those of r²SCAN+rVV10. A film is a bulk cell, strained from its own composition's stress-free wurtzite phase. The nearest checks against measurements follow, for r²SCAN+rVV10. The polarisation, against the remanent one of AlScN, AlBN, AlYN, AlGdN, GaScN and ZnMgO films: 7% off on 15 values (mark 10%); the changes are 37% off; 6 of 6 go the right way. This met our marks."], "members": [{"member": "Be", "r²SCAN+rVV10": 92.3, "r²SCAN": 91.5, "PBEsol": 92.3, "LDA": 95.1}, {"member": "Ca", "r²SCAN+rVV10": 85.5, "r²SCAN": 84.8, "PBEsol": 85.9, "LDA": 88.4}, {"member": "Cd", "r²SCAN+rVV10": 87.9, "r²SCAN": 87.1, "PBEsol": 87.9, "LDA": 90.7}], "agreement": {"margin": 0.3, "all methods": {"on_each_member's_sign": {"agree": 3, "disagree": 0}, "on_each_pair's_order": {"agree": 3, "disagree": 0}}, "r²SCAN against r²SCAN+rVV10": {"on_each_member's_sign": {"agree": 3, "disagree": 0}, "on_each_pair's_order": {"agree": 3, "disagree": 0}, "mean_difference": -0.767, "mean_absolute_difference_as_percent_of_the_mean_size": 0.9, "mean_absolute_difference_in_changes_between_members_as_percent_of_their_mean_size": 1.5}, "PBEsol against r²SCAN+rVV10": {"on_each_member's_sign": {"agree": 3, "disagree": 0}, "on_each_pair's_order": {"agree": 3, "disagree": 0}, "mean_difference": 0.133, "mean_absolute_difference_as_percent_of_the_mean_size": 0.2, "mean_absolute_difference_in_changes_between_members_as_percent_of_their_mean_size": 5.9}, "LDA against r²SCAN+rVV10": {"on_each_member's_sign": {"agree": 3, "disagree": 0}, "on_each_pair's_order": {"agree": 3, "disagree": 0}, "mean_difference": 2.83, "mean_absolute_difference_as_percent_of_the_mean_size": 3.2, "mean_absolute_difference_in_changes_between_members_as_percent_of_their_mean_size": 1.5}}}]}